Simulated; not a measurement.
{"formula": "Rb5CoO2Se", "space_group": "P4/mmm", "property": "magnetic ordering temperature, exchange couplings and magnons", "method": {"name": "r²SCAN+rVV10 fit to collinear orders' energies, with a classical Monte Carlo", "program": "The DFT code and UppASD 6.0.2", "known_error": "On insulators in our tests, it came within a quarter of the measured ordering temperature for 8 of 17, and was mostly too high."}, "notes": ["The couplings are from the energies of collinear orders, with the relaxed crystal held. 12 runs were made, in cells of up to 36 atoms. The k-meshes have 18 to 36 points.", "The magnons are from linear spin-wave theory without anisotropy.", "The Curie–Weiss temperature is much rougher than an ordering temperature, and can have the wrong sign where couplings compete.", "A coupling's neighbours are the number of such pairs that an atom of its first site has, on average.", "With the same couplings, quantum spins S would have mean-field and Curie–Weiss temperatures (S + 1)/S times as large as these classical ones.", "The remaining notes are on the crystal's structure and ground state.", "Without a U, the gap in r²SCAN+rVV10 of a compound with moments on an open d shell can be several times too narrow.", "r²SCAN+rVV10 can choose the wrong magnetic order, or give one to a crystal that really has none."], "values": {"neel_temperature_K": 7.0, "mean_field_temperature_K": 14, "curie_weiss_temperature_K": -22, "model_keeps_the_order": true, "magnon_bandwidth_meV": 3.7, "fastest_magnon_speed_km_per_s": 2.1, "slowest_magnon_speed_km_per_s": 0.9, "mean_spins_with_what_they_induce_μB": {"Co": 2.0}, "chief_couplings": [{"pair": "Co–Co", "distance_Å": 5.53, "neighbours": 4, "spins": "opposed", "J_meV": -1.13}, {"pair": "Co–Co", "distance_Å": 7.82, "neighbours": 4, "spins": "parallel", "J_meV": -0.24}, {"pair": "Co–Co", "distance_Å": 8.99, "neighbours": 2, "spins": "opposed", "J_meV": -0.05}]}, "structure": {"cell": {"a": 5.531, "c": 8.994}, "sites": [["Rb", "1a", 0, 0, 0], ["Rb", "4i", 0, 0.5, 0.2645], ["Co", "1b", 0, 0, 0.5], ["O", "2g", 0, 0, 0.3072], ["Se", "1c", 0.5, 0.5, 0]], "relaxed_in": "r²SCAN+rVV10", "starting_structure": "a calculated one from the Alexandria database"}, "ground_state": {"method": "r²SCAN+rVV10", "program": "dft", "energy_above_hull_meV_per_atom": 0, "magnetic_order": "antiferromagnetic"}, "notes_on_the_results": {"notes": ["They are fitted to E = −Σ J e·e over pairs of unit vectors, so a positive J favours parallel spins. There are 3 couplings, out to 9.0 Å, which take in those of longer bonds. The fit misses the energies by 0.01 meV per spin, where those energies span 4.6 meV per spin.", "All of one atom's couplings add up to: Co +3.67 meV. In such a sum each counts as positive where it favours this order. In the model, parallel spins lie 4.6 meV per spin above this order, with the structure held.", "In the model this order is stable against every small turn, so no spiral, canting or other order lies lower."]}, "run_times": {"this_property": ["r²SCAN+rVV10 single point, 6 runs (18 atoms, spin-polarised): from 36 s (36 k-points) to 1.9 min (32 k-points) on 4 vCPUs (Intel Xeon), summing to 5.1 min.", "r²SCAN+rVV10 single point, 6 runs (spin-polarised): from 9 s (18 atoms, 32 k-points) to 38 s (36 atoms, 18 k-points) on 16 vCPUs (Intel Xeon), summing to 1.9 min.", "UppASD, classical Heisenberg Monte Carlo temperature scan with the model's ground state and spin waves (2 spins and 10 couplings per cell, supercells of some thousands of spins): 22 s on 16 vCPUs (AMD EPYC).", "Together these used 57 vCPU-minutes."]}}